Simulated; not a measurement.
{"formula": "RbAtF2", "space_group": "R-3m", "property": "refractive index and optical absorption", "method": {"name": "r²SCAN by independent particles, moved to HSE06's gap, without excitons, local fields, phonons or spin–orbit coupling", "program": "dft", "known_error": "In our tests on 54 crystals with direct gaps over 1.2 eV, it missed the refractive index measured below the gap by 3% on average, while Abbe numbers were about a quarter too high, and absorption near the edge was often only half the measured."}, "notes": ["If p, d or f levels of At form a band edge, spin–orbit coupling mixes them, which can brighten a weak or forbidden transition, though not one that parity forbids, and can shrink the spread between polarisations.", "The onsets share the error of HSE06's gap. We have no test against measurement on compounds of Po or At, and in our tests on 56 of Tl, Pb or Bi, HSE06 without spin–orbit coupling missed the measured gap by 0.5 eV on average, and was usually too wide.", "Coordinates of k are in the reciprocal axes of the conventional cell.", "The remaining notes are on the crystal's structure and ground state.", "Nearly all the compounds of At from which the hull is built are copies of like elements' compounds, so a missing competing phase is likelier than usual.", "Spin–orbit coupling, left out unless a result names it, is strong in At. In our r²SCAN tests it raised four astatides' formation energies by 0.2 eV per At atom, lowered KAtF₄'s by as much, and narrowed the astatides' gaps by up to 0.9 eV.", "The gap of a halide in r²SCAN is typically 25 to 35% too narrow, by our tests.", "With spin–orbit coupling a gap in r²SCAN is usually too narrow, so it needn't be nearer the real one than the gap without."], "caution": "Some of these results are doubtful; see the notes after them.", "structure": {"cell": {"a": 4.621, "c": 19.314}, "sites": [["Rb", "3a", 0, 0, 0], ["At", "3b", 0, 0, 0.5], ["F", "6c", 0, 0, 0.3864]], "relaxed_in": "r²SCAN", "starting_structure": "a guess, made by putting other elements into another crystal's structure, with its cell estimated from like compounds, by learned potentials and a fit to DFT's volumes"}, "values": {"refractive_index_at_long_wavelengths": 1.62, "electronic_permittivity": 2.64, "refractive_index_at_589_nm": 1.65, "refractive_index_at_589_nm_by_polarisation": {"across c": 1.6, "along c": 1.76}, "birefringence_at_long_wavelengths": 0.156, "birefringence_at_589_nm": 0.166, "abbe_number": 30, "onset_of_direct_absorption_at_1_per_μm_eV": 5.01, "onset_above_band_gap_eV": 2.26, "onset_of_direct_absorption_at_10_per_μm_eV": 5.71, "direct_absorption_at_589_nm_per_μm": 0, "efficiency_of_an_ideal_solar_cell_0.5_μm_thick_by_direct_absorption_percent": 0.4}, "ground_state": {"method": "r²SCAN", "program": "dft", "energy_above_hull_meV_per_atom": 64, "magnetic_order": "none"}, "notes_on_the_results": {"notes": ["Every transition is moved up by 0.83 eV, which makes the least direct gap 2.78 eV, as in HSE06. The band gap in HSE06 is 2.75 eV, and without phonons nothing is absorbed between the two.", "The transition across r²SCAN's least direct gap, at the zone-boundary point k = (0, 0, 1.5), is forbidden or nearly so: its Kane energy 2|p|²/m is under 0.01 eV. The first transition at that point whose mean Kane energy is 1 eV or more lies 2.94 eV higher.", "Direct absorption that is under 1 per μm, but can still matter in a thick piece, begins at the least direct gap of 2.78 eV.", "Some polarisation reaches 1 per μm at 5.00 eV, and at 6.21 eV all of them do, a spread of 1.21 eV. By axis, it is first reached at 5.00 eV across c and 6.21 eV along c.", "Up to 10 eV, the mean ε₂, smoothed by 0.1 eV, has peaks of 9.3 at 7.3 eV and 2.7 at 8.8 eV.", "Sunlight (AM1.5G) offers 3.5 mA/cm² above the band gap of 2.75 eV, of which a film 500 nm thick on a mirror, with no reflection at its front, absorbs 0.2. With only the radiative loss of a perfect absorber with that gap, a film's efficiency would be 0.4%.", "Spin–orbit coupling, which is left out, narrows the least direct gap by 0.63 eV, and may move the onsets by as much. The Abbe number would be lower, with the edge so near to blue light. A solar cell's efficiency could be far from this one."]}, "run_times": {"this_property": ["HSE06 single point with band energies (4 atoms, 108 k-points, bands at 2 k-points): 12 s on 16 vCPUs (AMD EPYC).", "r²SCAN single point with independent-particle optics, 2 runs (4 atoms, 196 k-points): 7 s (1 k-point for the optics, 9 empty bands) and 49 s (22 empty bands, k·p interpolation between the k-points) on 4 vCPUs (Intel Xeon).", "Together these used 6.9 vCPU-minutes."]}}